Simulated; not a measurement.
{"formula": "URu2Si2", "space_group": "I4/mmm", "property": "the optical frequencies, with the atoms that move in each", "method": {"name": "lattice dynamics at Γ, starting from the crystal as relaxed in PBE0", "program": "our DFT code", "run_in": "PBE0", "as_run": ["Our DFT code calculated the vibrations at Γ from displacements in PBE0, for the relaxed crystal, in its magnetic order. No second code here has checked a metal's vibrations in a hybrid."], "in_general": "The harmonic frequencies at the zone centre of the primitive cell are calculated in the ground state's own method and magnetic order, for a metal or an insulator. They leave out the longitudinal shift, anharmonicity and the rest of the zone, so they can't show that a crystal is stable. Against 15 or more crystals' measurements, r²SCAN's and HSE06's highest frequency was typically 2 or 3% off, more if soft. Our DFT code gives the force constants, or VASP the forces on displaced atoms, from which our own scripts take them. The scripts impose the crystal's symmetry and the acoustic sum rule, and find the modes."}, "caution": "Some of these results are doubtful; see the notes after them.", "values": {"lowest_optical_vibration_at_Γ_in_cm⁻¹": 118, "highest_vibration_at_Γ_without_the_longitudinal_shift_in_cm⁻¹": 422}, "structure": {"cell": {"a": 4.157, "c": 9.526}, "sites": [["U", "2a", 0, 0, 0], ["Ru", "4d", 0, 0.5, 0.25], ["Si", "4e", 0, 0, 0.3672]], "relaxed_in": "PBE0", "starting_structure": "a measured one from the Crystallography Open Database"}, "notes_on_the_results": {"notes": ["Our DFT code calculated the vibrations at Γ from displacements in PBE0, for the relaxed crystal, in its magnetic order. No second code here has checked a metal's vibrations in a hybrid.", "Optical vibrations at Γ in cm⁻¹, each with the element that has the largest share of its kinetic energy: 118 (52% U), 123 (×2, 52% U), 165 (100% Ru), 233 (×2, 77% Ru), 352 (81% Si), 384 (×2, 83% Si), 403 (×2, 77% Si), 422 (100% Si).", "Each element's frequency in cm⁻¹, if one of its atoms moved in every primitive cell, all in step, with the other atoms held, as a root mean square over sites and directions: U 90, Ru 214 and Si 366. The root mean square of all the frequencies at Γ, with the three acoustic ones as zero, is 271 cm⁻¹.", "The forces are far from proportional to the displacements, so these frequencies are rough."], "on_the_method": {"caveats": ["The forces are far from proportional to the displacements, so these frequencies are rough."]}}, "run_times": {"this_calculation": ["Our DFT code, PBE0 finite-difference Γ-point phonons with their ground state (5 atoms, 1,176 k-points, spin-polarised): 2.4 h on 32 vCPUs (AMD EPYC).", "Our DFT code, r²SCAN single point with band energies (5 atoms, 1,152 k-points, bands at 284 k-points, spin-polarised): 19 s on 16 vCPUs (AMD EPYC).", "Together these used 76 vCPU-hours."]}}